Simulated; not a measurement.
{"formula": "YAgTe2O8", "space_group": "I-4", "property": "phonon spectrum", "method": {"name": "harmonic phonons by finite displacements in r²SCAN", "program": "The DFT code for the forces and phonopy 4.13 for the dynamical matrices, with our own scripts for the force constants, their interpolation and the sums", "known_error": "In our tests of r²SCAN on insulators without moments, the highest optical frequency at Γ, without any longitudinal shift, was typically 1.3% from the measured one (91 crystals) and the entropy at 298 K 1.2% (62), with nine in ten within about 6 and 4%, but one soft polar mode was 30% too low. Those tests had phonopy's usual interpolation, and not this one, which hasn't been tested against measurement. It's least sure for the softest sound waves, which it can make too stiff or too soft, and so for the displacements, above all in layers, chains or molecules."}, "notes": ["The force constants are from frozen waves at 4 distinct wavevectors, on a superlattice that is at least 10 Å across.", "The LO–TO splitting is from Born charges and ε∞ found by perturbation theory with r²SCAN.", "The optical frequencies at Γ are without the shift of the longitudinal modes.", "The sums over the modes are given whether or not the crystal survives to each temperature, and leave out anharmonicity and thermal expansion.", "An instability between the calculated wavevectors could be missed, as could a weak one to a uniform strain.", "The Debye temperature is that of a Debye spectrum with the same mean frequency, and can lie far from the usual one, which rests on the sound waves.", "Wavevectors q are in the reciprocal axes of the conventional cell.", "The values leave out spin–orbit coupling.", "The remaining notes are on the crystal's structure and ground state.", "r²SCAN puts Cu's and Ag's filled d levels too high, so such a compound's gap is typically 0.8 to 1.5 eV too narrow, and can close."], "structure": {"cell": {"a": 5.269, "c": 11.385}, "sites": [["Ag", "2a", 0, 0, 0], ["Y", "2c", 0, 0.5, 0.25], ["Te", "2b", 0, 0, 0.5], ["Te", "2d", 0, 0.5, 0.75], ["O", "8g", 0.1568, 0.2462, 0.4113], ["O", "8g", 0.1779, 0.7422, 0.831]], "relaxed_in": "r²SCAN", "starting_structure": "a calculated one from the Alexandria database"}, "values": {"has_imaginary_modes": false, "highest_frequency_cm-1": 811, "optical_frequencies_at_gamma_cm-1": [82, 96, 96, 114, 129, 129, 154, 154, 161, 193, 195, 198, 198, 241, 292, 292, 294, 303, 307, 307, 369, 369, 386, 408, 410, 725, 731, 731, 733, 750, 758, 762, 762], "highest_longitudinal_frequency_at_gamma_cm-1": 807, "frequencies_at_zone_boundary_cm-1": {"q = (0, 0, 1)": [49, 49, 80, 80, 83, 94, 110, 118, 118, 142, 165, 165, 176, 176, 197, 230, 251, 251, 284, 303, 339, 339, 344, 375, 375, 378, 403, 432, 725, 732, 732, 748, 762, 762, 774, 779], "q = (1/2, 0, 1/2)": [49, 69, 82, 89, 97, 109, 130, 134, 137, 150, 154, 168, 174, 200, 207, 214, 252, 261, 269, 303, 326, 329, 338, 373, 382, 387, 396, 406, 718, 728, 731, 739, 751, 757, 764, 811], "q = (1/2, 1/2, 0)": [69, 71, 77, 88, 96, 98, 114, 118, 149, 161, 163, 175, 180, 183, 203, 204, 261, 279, 298, 301, 313, 314, 335, 364, 375, 382, 399, 411, 720, 727, 729, 736, 755, 767, 772, 781]}, "dispersion_cm-1": {"(ζ, 0, 0)": {"ζ = 0": [0, 0, 0, 82, 96, 98, 114, 129, 144, 154, 161, 180, 193, 195, 198, 212, 241, 292, 294, 297, 303, 307, 355, 369, 376, 386, 408, 410, 725, 731, 733, 749, 750, 758, 762, 807], "ζ = 1/2*": [51, 68, 85, 87, 97, 108, 125, 133, 136, 151, 163, 172, 177, 202, 207, 212, 230, 266, 270, 307, 329, 333, 338, 371, 381, 382, 398, 406, 718, 728, 732, 738, 750, 757, 765, 810], "ζ = 1": [49, 49, 80, 80, 83, 94, 110, 118, 118, 142, 165, 165, 176, 176, 197, 230, 251, 251, 284, 303, 339, 339, 344, 375, 375, 378, 403, 432, 725, 732, 732, 748, 762, 762, 774, 779]}, "(ζ, ζ, 0)": {"ζ = 0": [0, 0, 0, 82, 96, 98, 114, 129, 144, 154, 161, 180, 193, 195, 198, 212, 241, 292, 294, 297, 303, 307, 355, 369, 376, 386, 408, 410, 725, 731, 733, 749, 750, 758, 762, 807], "ζ = 1/4*": [48, 52, 85, 92, 96, 101, 118, 133, 142, 158, 161, 164, 186, 191, 206, 222, 233, 277, 294, 298, 300, 326, 351, 371, 373, 381, 400, 410, 722, 730, 732, 742, 751, 755, 765, 803], "ζ = 1/2": [69, 71, 77, 88, 96, 98, 114, 118, 149, 161, 163, 175, 180, 183, 203, 204, 261, 279, 298, 301, 313, 314, 335, 364, 375, 382, 399, 411, 720, 727, 729, 736, 755, 767, 772, 781]}, "(0, 0, ζ)": {"ζ = 0": [0, 0, 0, 82, 96, 96, 115, 129, 129, 154, 154, 178, 193, 198, 198, 241, 277, 292, 292, 294, 304, 307, 307, 369, 369, 393, 410, 437, 731, 731, 733, 750, 757, 762, 762, 787], "ζ = 1/2*": [30, 30, 63, 86, 92, 92, 107, 121, 121, 156, 156, 160, 196, 196, 198, 235, 261, 261, 279, 304, 319, 330, 330, 372, 372, 388, 407, 434, 728, 731, 731, 749, 762, 762, 765, 784], "ζ = 1": [49, 49, 80, 80, 83, 94, 110, 118, 118, 142, 165, 165, 176, 176, 197, 230, 251, 251, 284, 303, 339, 339, 344, 375, 375, 378, 403, 432, 725, 732, 732, 748, 762, 762, 774, 779]}}, "density_of_states": {"bin_width_cm-1": 50, "percent_of_modes": [1, 13, 11, 13, 7, 8, 9, 11, 4, 0, 0, 0, 0, 0, 11, 9, 2]}, "mean_frequency_cm-1": 338, "mean_frequency_by_element_cm-1": {"Ag": 99, "Y": 167, "Te": 220, "O": 419}, "debye_temperature_of_the_mean_frequency_K": 648, "widest_gap_cm-1": 281, "branch_groups": [{"branches": 28, "range_cm-1": [0, 437], "kinetic_energy_percent": {"O": 60, "Te": 19, "Ag": 11, "Y": 11}}, {"branches": 8, "range_cm-1": [718, 811], "kinetic_energy_percent": {"O": 90}}], "zero_point_energy_meV_per_atom": 62.9, "vibrational_free_energy_meV_per_atom": {"50 K": 63, "100 K": 60, "200 K": 48, "298 K": 28, "600 K": -70, "1000 K": -255}, "vibrational_entropy_J_per_K_mol_atoms": {"50 K": 2.2, "100 K": 6.9, "200 K": 16.0, "298 K": 23.1, "600 K": 38.1, "1000 K": 50.3}, "isochoric_heat_capacity_J_per_K_mol_atoms": {"50 K": 4.3, "100 K": 9.8, "200 K": 16.2, "298 K": 19.4, "600 K": 23.1, "1000 K": 24.2}, "isochoric_specific_heat_at_298_K_J_per_g_K": 0.402, "mean_on_site_force_constant_N_per_m": {"Ag": 70, "Y": 173, "Te": 735, "O": 216}, "rms_displacement_along_one_axis_at_298_K_Å": {"Ag": 0.099, "Y": 0.08, "Te": 0.081, "O": 0.102}, "rms_displacement_along_one_axis_at_0_K_Å": {"Ag": 0.042, "Y": 0.037, "Te": 0.034, "O": 0.061}, "rms_displacement_by_axis_at_298_K_Å": {"Ag": {"c": 0.097, "perpendicular to c": 0.1}, "Y": {"c": 0.081, "perpendicular to c": 0.079}, "Te": {"c": 0.091, "perpendicular to c": 0.075}, "O": {"c": 0.099, "perpendicular to c": 0.103}}}, "ground_state": {"method": "r²SCAN", "program": "dft", "energy_above_hull_meV_per_atom": 75, "magnetic_order": "none"}, "notes_on_the_results": {"notes": ["For the interpolation, each force constant, apart from the dipoles' part, which is summed by Ewald's method, is shared among its pair's periodic images, with weights that fall as the seventh power of their distance, and the shares are then adjusted to meet Born and Huang's conditions of rotational invariance and zero stress. That leaves the modes at the superlattice's own wavevectors as they were calculated.", "The zone's boundary is listed only where a wave doubles the cell. The softest mode there has 50% of its kinetic energy on Te, 17% on O, 17% on Y and 16% on Ag, and moves the atoms mostly perpendicular to c. Te moves furthest.", "The dispersion's lines are in the reciprocal axes of the conventional cell, and run from Γ up to the wave that doubles the primitive cell. A point with * is interpolated, which is least sure for the lowest branches, and can make a real mode imaginary, or an imaginary one real. At ζ = 0 the longitudinal modes have their shift for that direction."]}, "run_times": {"this_property": ["r²SCAN single point (12 atoms, 8×8×8 k-mesh): 39 s on 4 vCPUs (Intel Xeon).", "r²SCAN single point, 84 runs: from 14 s (12 atoms, 8×8×8 k-mesh) to 1.8 min (24 atoms, 256 k-points) on 16 vCPUs, summing to 58 min.", "r²SCAN DFPT permittivity and Born charges with their ground state (12 atoms, 144 k-points, further k-points of its own for the field's response): 29 s on 16 vCPUs (Intel Xeon).", "phonopy, phonon spectrum and thermal properties from given force constants (12 atoms): 6 s on 4 vCPUs (AMD EPYC).", "phonopy, phonon spectrum and thermal properties from given force constants (12 atoms): 42 s on 1 vCPU (Intel Xeon).", "phonopy, phonon density of states from given force constants (12 atoms): 19 s on 1 vCPU (Intel Xeon).", "phonopy, phonon dispersion from given force constants (12 atoms): 1 s on 1 vCPU (Intel Xeon).", "Together these used 16 vCPU-hours."]}}